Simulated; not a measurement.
{"formula": "Sr3Mg2Al9", "space_group": "Immm", "property": "Bader charges", "method": {"name": "r²SCAN, with Bader's analysis of the density", "program": "our DFT code", "known_error": "In our tests on over 100 crystals, our DFT code's and VASP's mean charges of an element differed by 0.01 e in the median, and by about 0.3 e at most, in perchlorates, where our DFT code's match a calculation with all the electrons."}, "notes": ["Sites are numbered by element in the order of the structure's list, and are given only where an element's atoms differ by 0.05 e or more.", "A Bader charge is not an oxidation state: in a salt it's usually smaller, and in an alloy it also counts how the atoms share the space.", "Our own script averages the atoms' charges, and gives any maximum of the density on a bond between two like atoms of a non-metal or metalloid to those atoms.", "Electrons between the atoms, as in an electride, count as an atom's unless the density has a maximum there."], "values": {"mean_charges_e": {"Sr": 1.27, "Mg": 1.43, "Al": -0.74}, "charges_of_unlike_sites_e": {"Sr1": 1.31, "Sr2": 1.25, "Al1": -1.17, "Al2": -0.68, "Al3": -0.69}, "mean_basin_volumes_Å3": {"Sr": 19.5, "Mg": 7.9, "Al": 27.3}}, "structure": {"cell": {"a": 4.599, "b": 10.065, "c": 13.825}, "sites": [["Sr", "2a", 0, 0, 0], ["Sr", "4i", 0, 0, 0.3015], ["Mg", "4h", 0, 0.1923, 0.5], ["Al", "2d", 0.5, 0, 0.5], ["Al", "8l", 0, 0.2769, 0.1464], ["Al", "8l", 0, 0.3647, 0.337]], "relaxed_in": "r²SCAN", "starting_structure": "a calculated one from the Alexandria database"}, "ground_state": {"method": "r²SCAN", "program": "our DFT code", "energy_above_hull_meV_per_atom": 36, "magnetic_order": "none"}, "run_times": {"this_property": ["Our DFT code, r²SCAN single point with Bader charges (14 atoms, 288 k-points): 9 s on 16 vCPUs (AMD EPYC)."]}}